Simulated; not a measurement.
{"formula": "Rb2Nb3O5Cl7", "space_group": "C2/c", "property": "elastic stiffness", "method": {"name": "r²SCAN, from the stresses under strains of about 1% with the atoms relaxed, at 0 K", "program": "dft", "known_error": "In our tests of r²SCAN on semiconductors and insulators without moments, the bulk modulus was typically 6% from the measured one (167 crystals), and the shear modulus 4%, mostly too high (57)."}, "notes": ["The constants are the independent ones, in Voigt's notation, with x along a and y in the plane of a and b.", "The first three moduli are a polycrystal's, as Hill's means of Reuss's and Voigt's bounds, and they give the sound speeds and the Debye temperature. The hydrostatic bulk modulus is a single crystal's, in the limit of zero pressure. The minimum conductivity is Cahill's estimate of what vibrations alone would carry in the same solid fully disordered, at high temperature, and isn't the crystal's.", "An elastically stable crystal can still have unstable vibrations.", "The remaining notes are on the crystal's structure and ground state.", "The gap in r²SCAN is typically 20 to 30% too narrow, by our tests."], "caution": "Some of these results are doubtful; see the notes after them.", "structure": {"cell": {"a": 17.06, "b": 8.87, "c": 11.129, "beta": 110.92}, "sites": [["Rb", "8f", 0.2005, 0.0429, 0.356], ["Nb", "4e", 0, 0.465, 0.25], ["Nb", "8f", 0.0025, 0.2122, 0.9749], ["O", "4a", 0, 0, 0], ["O", "8f", 0.0012, 0.2873, 0.1229], ["O", "8f", 0.0009, 0.3976, 0.875], ["Cl", "4e", 0, 0.909, 0.25], ["Cl", "8f", 0.1499, 0.21, 0.6219], ["Cl", "8f", 0.1497, 0.4336, 0.3315], ["Cl", "8f", 0.1536, 0.2112, 0.0442]], "relaxed_in": "r²SCAN", "starting_structure": "a calculated one from the Materials Project"}, "values": {"bulk_modulus_GPa": 33.8, "shear_modulus_GPa": 15.8, "young_modulus_GPa": 41.1, "poisson_ratio": 0.3, "elastically_stable": true, "elastic_constants_GPa": {"C11": 36.9, "C12": 14.9, "C13": 14.8, "C22": 105, "C23": 40.6, "C33": 71.5, "C44": 22.7, "C55": 12.7, "C66": 12.4, "C15": 2.1, "C25": -13.0, "C35": -17.0, "C46": -5.7}, "density_g_per_cm3": 3.28, "hydrostatic_bulk_modulus_GPa": 28.2, "bulk_modulus_bounds_GPa": [28.2, 39.3], "shear_modulus_bounds_GPa": [12.5, 19.1], "universal_anisotropy_index": 3.0, "bulk_over_shear_modulus": 2.13, "young_moduli_along_x_y_z_GPa": [29.3, 78.3, 37.6], "linear_compressibilities_along_x_y_z_per_TPa": [19.9, 4.35, 11.3], "longitudinal_sound_speed_km_per_s": 4.09, "transverse_sound_speed_km_per_s": 2.2, "mean_sound_speed_km_per_s": 2.45, "debye_temperature_K": 256, "minimum_lattice_thermal_conductivity_W_per_m_K": 0.58}, "ground_state": {"method": "r²SCAN", "program": "dft", "energy_above_hull_meV_per_atom": 0, "magnetic_order": "none"}, "notes_on_the_results": {"notes": ["The crystal is so anisotropic that its polycrystal's moduli are only a rough guide."]}, "run_times": {"this_property": ["r²SCAN relaxation in a fixed cell for the elastic constants, 9 runs (34 atoms, 30 k-points): from 31 s (4 steps) to 58 s (8 steps) on 16 vCPUs (AMD EPYC), summing to 6.8 min."]}}